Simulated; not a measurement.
{"formula": "SiC", "space_group": "F-43m", "property": "point defect", "of": {"defect": "La on Si's site"}, "method": {"name": "r²SCAN supercell at one k-point, searched from several starting structures in PBEsol, corrected for its size, and set against HSE06's band edges, with the energies of the states that are stable or nearly so from a larger supercell of 144 atoms", "program": "VASP 6.6.1, with our DFT code for the band edges and the permittivity, and pydefect 0.10.1 for the correction", "known_error": "This sort of defect wasn't checked systematically, but donors' levels deeper than 0.1 eV were 0.4 eV from measured ones on average, and anion vacancies' 0.6 eV; formation energies were 0.5 eV off for Schottky and Frenkel pairs, nearly all in halides, and a like calculation of neutral oxygen vacancies was 0.8 eV off; those tests had no larger supercell."}, "notes": ["Where La has a partly filled d or f shell, its levels are less sure, since r²SCAN misplaces such a shell.", "This La has no valence electron left to give once the defect's charge is −1, so at +1 the further holes are on the host's atoms. Only the nearest neighbours are listed, so longer bonds may be left out.", "The remaining notes are on the crystal's structure and ground state.", "The gap in r²SCAN is typically 20 to 30% too narrow, by our tests."], "caution": "Some of these results are doubtful; see the notes after them.", "values": {"host_band_gap_eV": 2.23, "stable_charges": null, "transition_levels": [{"charges": "+2/+1", "above_valence_band_eV": null, "below_conduction_band_eV": null}, {"charges": "+1/0", "above_valence_band_eV": null, "below_conduction_band_eV": null}, {"charges": "0/-1", "above_valence_band_eV": 1.53, "below_conduction_band_eV": 0.7}], "formation_energy_with_fermi_level_at_valence_band_top_eV": {"+2": null, "+1": null, "0": 6.66, "-1": 8.19}, "formation_energy_with_fermi_level_in_mid_gap_eV": 6.66, "growth_for_these_energies": {"favours_the_defect": "most", "chemical_potentials_from_elements_at_0_K_eV": {"La": -1.05, "Si": -0.58}, "in_equilibrium_with": ["solid LaC₄ from our own calculations", "solid La₃Si₄ from Alexandria"]}, "unpaired_electrons": {"+2": 1, "+1": 0, "0": 1, "-1": 0}, "capture_of_a_carrier": {"charge_before": -1, "captures": "hole", "zero_phonon_line_eV": 1.53, "relaxation_energy_eV": 0.43, "mean_phonon_energy_meV": 48, "huang_rhys_factor": null, "classical_barrier_to_nonradiative_capture_eV": null, "emission_peak_if_radiative_eV": 1.1, "emission_width_at_300_K_eV": 0.39}}, "structure": {"cell": {"a": 4.356}, "sites": [["Si", "4a", 0, 0, 0], ["C", "4c", 0.25, 0.25, 0.25]], "relaxed_in": "r²SCAN", "starting_structure": "a measured one from the Crystallography Open Database"}, "ground_state": {"method": "r²SCAN", "program": "our DFT code", "energy_above_hull_meV_per_atom": 0, "magnetic_order": "none"}, "notes_on_the_results": {"notes": ["Charges from +3 to −1 were calculated, in a supercell of 72 atoms whose images lie 9.7 Å apart. There, at one mean-value k-point, away from Γ, VASP relaxed 18 defect structures with PBEsol, and then, with r²SCAN, the best at each charge that the defect held. A relaxation stops, often at its first step in the second functional, once it is predicted to gain under 4 meV more in the first or 8 meV in the second, and that gain is counted. One that runs out of steps may have up to 50 meV left. The size correction (after Kumagai and Oba) uses a static permittivity of 9.8.", "Aligned by the mean electrostatic potential, HSE06's valence-band top lies 0.50 eV below r²SCAN's, and its conduction-band bottom 0.01 eV above r²SCAN's, whose gap is 1.72 eV with the supercell's settings. Unless it is said below, a deep level stays put while those edges move, so its depth changes by that edge's shift.", "With r²SCAN, VASP also relaxed the states that are stable or nearly so in a larger supercell, of 144 atoms whose images lie 12.7 Å apart, and corrected them likewise. That changed their energies by −0.04 eV at +2, +0.13 eV at +1, +0.06 eV at 0, +0.10 eV at 0 with the hole trapped, +0.07 eV at 0 with the hole trapped in another way and +0.01 eV at −1. The results include those changes, while the structures, the relaxation that follows a capture and any other state's energy are the first cell's. Counting from the valence-band top, the first cell alone gave (+2/+1) at 0.47 eV; (+1/0) at 0.83 eV; (0/−1) at 1.58 eV. Not all of that is settled. A still larger cell might move (+2/+1) by up to as much again, either way.", "At a charge of −1, it has 4 C at 2.30 Å, where Si had 4 C at 1.89 Å. At a charge of 0, with one unpaired electron and 69% of the atoms' spin on one C and one La, it has 4 C at 2.29 Å, where Si had 4 C at 1.89 Å. At a charge of +1, it has 4 C at 2.22 to 2.30 Å, where Si had 4 C at 1.89 Å, and lies 0.3 Å off the site. At a charge of +2, with one unpaired electron and 66% of the atoms' spin on three C, it has 4 C at 2.25 to 2.41 Å, where Si had 4 C at 1.89 Å, and lies 0.3 Å off the site.", "At a charge of −1 the defect can capture a hole from the valence-band top, which frees 1.53 eV. The atoms then move, by 2.2 amu^½ Å in mass-weighted distance, and give 0.43 eV to phonons, so the emission peaks at 1.10 eV. Of that relaxation, 0.10 eV is the correction for the cell's size, mostly for the ions' polarisation beyond it. The motion and its forces are only those within the cell. By the forces that set off that motion, the phonons' mean energy is 48 meV. That makes the band 0.34 eV wide at half its height in the cold, and 0.39 eV at 300 K. The classical barrier to capture and the Huang–Rhys factor are too sensitive to the small forces that were left on the initial structure to be given. Any error in HSE06's gap passes into these energies. Stiff modes rule the phonons' mean energy, so a Huang–Rhys factor made from it would be a lower bound. In our tests in GaN, this method's emission peaks were 0.15 to 0.9 eV too low.", "This method gives each carrier all of its band edge's move from r²SCAN to HSE06, or none of it, though a carrier may really take a part. Carriers that several atoms near the defect share, or that spread widely only in the larger supercell, are given none, which may leave the calculated state too low at a charge of +3, +2 and +1. So the energy at a charge of +3, +2 or +1 turns on that, and isn't settled. That leaves the list of stable charges and the levels (+2/+1) and (+1/0) unsettled.", "These numbers aren't settled, and are only for information. The charges that came out stable are +2, +1, 0 and −1. With the Fermi level at the valence-band top, the formation energy came out at 5.72 eV at a charge of +3, 5.25 eV at +2 and 5.90 eV at +1. Counted from the valence-band top, the runs put the level (+2/+1) at 0.65 eV and the level (+1/0) at 0.76 eV.", "The supercell's shape and volume were held, and the strain around this La reaches its images, so the formation energies may be too high or too low.", "This defect has no settled list of stable charges in r²SCAN, HSE06 or DD-RSH-CAM, so the functionals aren't compared on those, or on whether it has donor or acceptor levels. The one level that can be compared is (0/−1): r²SCAN, HSE06 and DD-RSH-CAM put it 69%, 61% and 63% of the way up their gaps, and differ by 8% of the gap. Levels that aren't settled in r²SCAN, HSE06 or DD-RSH-CAM are left out of this comparison, and the functionals may differ more on those. These results aren't independent: each hybrid starts from r²SCAN's structures and spins and tries no other charge, and r²SCAN takes HSE06's band edges."]}, "run_times": {"this_property": ["Our DFT code, r²SCAN single point (2 atoms, 432 k-points): 3 s on 4 vCPUs (AMD EPYC).", "Our DFT code, HSE06 single point with band energies (2 atoms, 432 k-points, bands at 1 k-point): 4 s on 16 vCPUs (AMD EPYC).", "Our DFT code, r²SCAN single point with band energies (2 atoms, 10×10×10 k-mesh, bands at 4 k-points): 3 s on 4 vCPUs (AMD EPYC).", "Our DFT code, r²SCAN DFPT Γ-point phonons, permittivity and Born charges with their ground state (2 atoms, 432 k-points, further k-points of its own for the field's response): 5 s on 4 vCPUs (AMD EPYC).", "pydefect, finite-size charge corrections, 32 runs: 2 to 3 s each on 4 vCPUs, summing to 65 s.", "Its runs, timed or not, include those on the perfect crystal, and any on an element, but not those behind its hull of competing phases."]}}